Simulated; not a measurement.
{"title": "Selective deposition: binding and first reactions of Hf(NEtMe)₄ [tetrakis(ethylmethylamido)hafnium] on amorphous Si₃N₄ with 4.3 NH₂ and 4.3 NH per nm²", "notation": "A star marks what is bound to the surface. NEtMe is ethylmethylamido.", "series": [{"series": "Selective deposition: Hf(NEtMe)₄ [tetrakis(ethylmethylamido)hafnium] on each surface", "what_changes": "the surface"}, {"series": "Selective deposition: each precursor on amorphous Si₃N₄ with 4.3 NH₂ and 4.3 NH per nm²", "what_changes": "the precursor"}], "method": {"slab": "The slab was cut from a glass that learned NEP potentials quenched from the melt, and that r²SCAN+rVV10 relaxed to zero stress. Its lower part is held, and the cut bonds there are capped with H. The learned PET-MAD-S 1.6 annealed both the glass and the slab's top, and r²SCAN+rVV10 then chose among several forms. The cell holds 2 copies of that patch, and the counts and areas in its description are for one. For this record DFT relaxed all but the 78 held atoms of the slab's 210 (Si₆₂N₉₂H₅₆), in a periodic cell of 14.85 by 15.68 Å at 91° (2.33 nm²) that is 32.5 Å high.", "dft": "Plane-wave PAW DFT, with a cutoff of 510 eV (around which the plane waves fade out), the Γ point alone, Gaussian smearing of 0.01 eV and a dipole correction. Each gas is one molecule in a box, at the same cutoff. Structures were converged on r²SCAN+rVV10's own forces, to 0.03 eV/Å unless a doubt says otherwise, by our optimiser, in which a learned potential only chooses the next point. Each energy is then a single point with a search for lower electronic states, magnetic ones included. The values in HSE06-D3(BJ), optB88-vdW, rev-vdW-DF2 and ωB97M-V are such single points on r²SCAN+rVV10's structures, and not those methods' own minima or saddles.", "search_for_poses": "Poses of the whole molecule were proposed by the learned potential PET-MAD-S 1.6.0 and another learned potential, from 240 starts and by brief heating. DFT relaxed 7 of the lowest. The bound state is the lowest that stayed whole, of those and of the reactions' own starts, and a lower one may exist.", "search_for_reactions": "The sorts of reaction were chosen by rule, from the molecule's groups and the face's sites. Each was searched with the potential PET-MAD (PET-MAD-S 1.6, learned from r²SCAN without spin), with D3(BJ) added, from many docked starts at a few sites of each kind and from the lowest poses, by climbing from half-made bonds and by driving them. A second search with a learned potential proposed further paths. DFT followed the likeliest paths of the likeliest sorts, going by their tops and by how firmly their products are held. A product is its own path's, and a lower one may lie at another site. A saddle has a negative curvature in DFT, and was followed down on both sides. No barrier was searched for between the gas, the bound state and a path's own start. A lower path, or another reaction altogether, may exist.", "warnings": "The optimiser's points go through the program's interface for dynamics, which can warn of a trajectory's energy whenever the search jumps to an unrelated structure. A real change of electronic state at a given structure shows against its single point, and is then listed as a doubt.", "states": "All of these are r²SCAN+rVV10's, unless a key names another method. An atom's number is its place in the cell, and a bonded neighbour is any atom within about 1.3 times the sum of the covalent radii, which at a saddle can be a mere contact. Energies count from the surface before the step, with any arriving gas far away. An imaginary wavenumber is from DFT's curvature along a direction that the optimiser's model gave, so its size is a lower limit. A slab's gap and edges are those of the whole thin slab at its k-points, surface states and underside included, so they aren't the material's own. Where a molecule has no bound empty level, its LUMO is a state of its box. The dipole is the whole cell's, and is positive where its positive end is on top. Lists of vibrations hold the other atoms still, and so can give a smaller imaginary one. Positions are those of the molecule and the atoms that hold it, with the vacuum along +z."}, "known_errors": ["This method's transition states missed our check against measurements: r²SCAN+rVV10 put 18 of 19, mostly of small molecules on silicon and metals, lower against the gas than experiments do, and was off by 0.38 eV on average (76% of their mean size, or 3.7 decades in a rate at 250 °C), and rev-vdW-DF2 by 0.30 eV (59%). A second check judged r²SCAN+rVV10's mean errors by pass marks that we fixed beforehand. Its measurements are mostly of small molecules, and its desorptions mostly of weakly bound ones, near 200 K. The 55 free-energy barriers to desorption from metals were 22% off, mostly too high, which passes, but is no better than guessing one value for all (rev-vdW-DF2 was 30% off, mostly too low, and misses). Without Au and Ag r²SCAN+rVV10's error is 32%, which would miss. The 31 on bare oxides and graphite were 18% off, which passes (rev-vdW-DF2 was 29% off, and misses). The 20 prefactors of desorption were 1.5 decades off, mostly too high, which only just passes, but is no better than guessing one value for all. The 16 free-energy barriers to a first reaction on metals were 26% off, mostly too low, which misses (rev-vdW-DF2 was 26% off, mostly too low, and misses). The 14 free-energy barriers to a layer's decomposition on metals were 51% off, mostly too high, which misses, and is no better than guessing one value for all (rev-vdW-DF2 was 50% off, and misses). The worst was four times too high, in a perfect layer that left its fragments no free site, and 3 more layers gave no value. The 10 chances that a precursor reacts at a collision were 4.2 decades off, too high in 8, which misses, and is no better than guessing one value for all (rev-vdW-DF2 was 4.0 decades off, too high in 8, and misses). About half of those references are our estimates from the dose that saturates a face, whereas the calculation is for its best site. The 12 chances that H₂ or CH₄ reacts at a collision with a metal were 1.6 decades off, too high in 12, which passes (rev-vdW-DF2 was 1.0 decades off, too high in 10, and passes). The 43 full layers' densities were 27% off, which misses. On metals the outcome was right for 42 of 43 molecules that react on heating, and 18 of 27 that leave whole, which misses. Another 5 of its slowest cases hadn't ended. No rate was checked for a precursor of Mo, Ru or Hf, on a native oxide, or for any precursor on a layer.", "In r²SCAN+rVV10, 39 bound states moved by 0.02 eV on average (1% of the binding), and by 0.2 eV at most. The tops of 34 fastest reactions moved by 0.11 eV (11% of the barrier): four were lower by 0.1 to 0.5 eV, and three were higher, the worst by 0.8 and 1.2 eV. Once a slower reaction's top fell by 0.5 eV, which made it the fastest. Both searches share their potentials and their rules for sites, so they can miss the same path.", "Outside the rates, energies are electronic ones, extrapolated to no smearing, with no zero-point, thermal or entropy terms and no spin–orbit coupling. They hold for this slab and coverage, and the slab's size wasn't varied for this case.", "The face is one ideal slab, without steps, defects or impurities other than any that its description names, and it carries one such molecule in each cell.", "These are calculated steps on ideal slabs, and no forecast of whether or where a film grows, even where the methods agree. A rule that we built on such steps called 22 of 50 published cases of selective deposition rightly (44%), where always saying “no selectivity” gets 25.", "The Si₃N₄ slab isn't in its lowest form. The values here count from the slab as it was prepared, unless they say otherwise."], "doubts": ["This is one patch of 1.2 nm² of one glass, whose sites differ from each other and from other patches'. Its top has tetrahedra that share an edge, which may be unusually reactive."], "binding": {"value": {"quantity": "adsorption energy, which is negative where it binds. With its sign turned it's the barrier to desorption, if none lies in the way of adsorption", "eV": {"r²SCAN+rVV10": -1.25, "HSE06-D3(BJ)": -1.36, "optB88-vdW": -1.36, "rev-vdW-DF2": -0.99, "ωB97M-V": -1.38}, "agreement": "The slab's 5 methods with dispersion agree on the sign, and span 0.39 eV, or 31% of r²SCAN+rVV10's value."}, "relaxed_poses_above_the_lowest_in_r²SCAN+rVV10_eV": "0.00 (it reacted), 0.09 (it reacted), 0.48, 0.51, 0.59, 0.67, 0.83. These are the relaxations' own energies, before any search for a lower magnetic state.", "held_by": "1 bond between its Hf and the face's N and 1 hydrogen bond between its N and the face's H", "shortest_distances_Å": {"its Hf to the face's N": 2.6, "its N to the face's H": 2.13}, "states": {"the surface alone": {"bonded_neighbours_Å": {"N143": "H179 1.01, Si137 1.74, Si118 1.75", "H179": "N143 1.01"}, "bader_charges_e": {"N143": -1.96, "H179": 0.37}, "gap_eV": {"r²SCAN+rVV10": 3.77, "HSE06-D3(BJ)": 4.4}, "band_edges_from_the_vacuum_eV": {"r²SCAN+rVV10": {"highest_filled": -4.53, "lowest_empty": -0.76}, "HSE06-D3(BJ)": {"highest_filled": -5.15, "lowest_empty": -0.75}}, "dipole_e_Å": 0.96}, "the free molecule": {"bonded_neighbours_Å": {"Hf211": "N226 2.03, N214 2.04, N250 2.05, N238 2.05"}, "bader_charges_e": {"Hf211": 2.41}, "homo_lumo_gap_eV": {"r²SCAN+rVV10": 4.32, "HSE06-D3(BJ)": 4.78}}, "the bound molecule": {"bonded_neighbours_Å": {"N143": "H179 1.02, Si137 1.78, Si118 1.81, Hf211 2.60", "H179": "N143 1.02", "Hf211": "N226 2.04, N214 2.05, N250 2.09, N238 2.10, N143 2.60"}, "bader_charges_e": {"N143": -1.95, "H179": 0.37, "Hf211": 2.44, "sum over the atoms from the gas": -0.02}, "gap_eV": {"r²SCAN+rVV10": 3.26, "HSE06-D3(BJ)": 3.96}, "dipole_e_Å": 0.22}}, "vibrations": {"method": "r²SCAN+rVV10, harmonic, with imaginary wavenumbers written as negative", "moving_atoms": "C12H34HfN5", "zero_point_energy_less_the_reactants_eV": 0.07, "wavenumbers_per_cm": [3410, 3271, 3104, 3100, 3100, 3098, 3095, 3093, 3083, 3082, 3077, 3062, 3058, 3053, 3030, 3030, 3020, 3014, 3012, 3009, 3008, 2978, 2977, 2974, 2967, 2932, 2931, 2925, 2914, 2902, 2895, 2888, 2876, 2873, 1513, 1513, 1508, 1502, 1498, 1497, 1497, 1495, 1490, 1485, 1484, 1482, 1481, 1474, 1471, 1468, 1467, 1463, 1459, 1458, 1446, 1441, 1437, 1435, 1398, 1394, 1386, 1381, 1375, 1372, 1364, 1362, 1342, 1334, 1326, 1302, 1245, 1238, 1234, 1229, 1218, 1177, 1173, 1169, 1167, 1135, 1131, 1130, 1127, 1121, 1104, 1096, 1093, 1089, 1066, 1065, 1063, 1062, 1044, 1004, 992, 990, 898, 889, 883, 877, 875, 810, 795, 788, 785, 683, 640, 563, 559, 547, 544, 510, 439, 429, 418, 409, 383, 325, 310, 301, 297, 289, 281, 272, 265, 262, 246, 244, 231, 229, 226, 213, 192, 187, 175, 170, 163, 151, 137, 135, 132, 125, 123, 114, 108, 93, 86, 80, 72, 68, 63, 53, 45, 44, 28, 24]}, "positions_Å": "Si118 8.56 5.75 12.43; Si137 9.50 7.93 12.87; N143 9.19 6.53 13.93; H179 10.06 6.06 14.19; Hf211 9.32 6.81 16.51; C212 9.57 8.99 20.06; C213 10.36 7.90 19.33; N214 9.55 7.00 18.54; C215 8.83 6.04 19.36; H216 9.08 9.64 19.33; H217 8.81 8.57 20.72; H218 10.24 9.60 20.67; H219 10.93 7.32 20.08; H220 11.09 8.37 18.68; H221 8.25 5.35 18.73; H222 9.52 5.44 19.97; H223 8.11 6.52 20.05; C224 13.10 8.34 16.57; C225 11.96 7.97 15.62; N226 10.62 8.31 16.08; C227 10.40 9.73 16.27; H228 12.99 7.82 17.53; H229 13.13 9.41 16.77; H230 14.06 8.04 16.14; H231 12.14 8.45 14.65; H232 12.01 6.90 15.41; H233 10.93 10.13 17.15; H234 9.34 9.93 16.40; H235 10.72 10.31 15.39; C236 12.15 4.97 17.61; C237 10.97 4.13 17.15; N238 10.01 4.84 16.33; C239 9.04 3.89 15.82; H240 11.80 5.83 18.18; H241 12.73 5.33 16.76; H242 12.81 4.38 18.25; H243 11.35 3.26 16.58; H244 10.47 3.69 18.04; H245 8.28 4.39 15.22; H246 8.52 3.34 16.63; H247 9.52 3.13 15.18; C248 5.60 5.23 16.48; C249 6.32 6.38 15.76; N250 7.25 7.14 16.58; C251 6.56 7.83 17.66; H252 4.96 4.68 15.78; H253 4.97 5.60 17.29; H254 6.33 4.54 16.90; H255 5.55 7.07 15.35; H256 6.86 5.99 14.89; H257 6.15 7.15 18.42; H258 5.72 8.43 17.27; H259 7.25 8.51 18.17"}, "reactions": [{"sort": "exchange of its NEtMe with the face's N–H", "equation": "N–H* + Hf(NEtMe)₄ → N–Hf(NEtMe)₃* + HNEtMe", "reacting_bonds": {"where_the_path's_search_began": "at an NH₂ bonded to one Si, with that group's own hydrogen", "bonds_to_form": ["H203–N214", "Hf211–N199"], "bonds_to_break": ["N199–H203"], "bonds_free_to_break_or_stay": ["Hf211–N214"]}, "outcome": "One saddle was found on the path. The product has a lower form, which a learned potential found and DFT relaxed, and the way to it wasn't calculated.", "values": [{"quantity": "barrier, from the bound molecule to the highest saddle", "eV": {"r²SCAN+rVV10": 0.48, "HSE06-D3(BJ)": 0.46, "optB88-vdW": 0.41, "rev-vdW-DF2": 0.4, "ωB97M-V": 0.57}, "agreement": "The slab's 5 methods with dispersion span 0.17 eV, or 35% of r²SCAN+rVV10's value."}, {"quantity": "energy of the highest saddle, from the reactants apart", "eV": {"r²SCAN+rVV10": -0.77, "HSE06-D3(BJ)": -0.9, "optB88-vdW": -0.95, "rev-vdW-DF2": -0.58, "ωB97M-V": -0.81}, "agreement": "The slab's 5 methods with dispersion agree on the sign, and span 0.37 eV, or 48% of r²SCAN+rVV10's value."}, {"quantity": "reaction energy with all the products on the surface, from the reactants apart", "eV": {"r²SCAN+rVV10": -1.27, "HSE06-D3(BJ)": -1.42, "optB88-vdW": -1.46, "rev-vdW-DF2": -1.05, "ωB97M-V": -1.47}, "agreement": "The slab's 5 methods with dispersion agree on the sign, and span 0.42 eV, or 33% of r²SCAN+rVV10's value."}, {"quantity": "reaction energy with the by-product in the gas, from the reactants apart", "eV": {"r²SCAN+rVV10": -0.68, "HSE06-D3(BJ)": -0.92, "optB88-vdW": -0.83, "rev-vdW-DF2": -0.57, "ωB97M-V": -0.81}, "agreement": "The slab's 5 methods with dispersion agree on the sign, and span 0.35 eV, or 51% of r²SCAN+rVV10's value."}, {"quantity": "the same, with the product in its settled form", "eV": {"r²SCAN+rVV10": -0.99, "HSE06-D3(BJ)": -1.21, "optB88-vdW": -1.12, "rev-vdW-DF2": -0.86, "ωB97M-V": -1.11}, "agreement": "The slab's 5 methods with dispersion agree on the sign, and span 0.35 eV, or 35% of r²SCAN+rVV10's value."}, {"quantity": "desorption energy of the by-product, which includes the surface's relaxation afterwards, with no barrier searched for", "eV": {"r²SCAN+rVV10": 0.59, "HSE06-D3(BJ)": 0.5, "optB88-vdW": 0.63, "rev-vdW-DF2": 0.47, "ωB97M-V": 0.66}, "agreement": "The slab's 5 methods with dispersion agree on the sign, and span 0.19 eV, or 32% of r²SCAN+rVV10's value."}], "states": [{"state": "the path's start", "is": "a minimum", "energy_eV": -1.19, "lengths_Å": {"H203–N214": 2.41, "Hf211–N199": 2.56, "N199–H203": 1.02, "Hf211–N214": 2.08}, "bonded_neighbours_Å": {"N199": "H201 1.01, H203 1.02, Si127 1.77, Hf211 2.56", "H203": "N199 1.02", "Hf211": "N238 2.06, N226 2.06, N214 2.08, N250 2.08, N199 2.56", "N214": "C213 1.45, C215 1.45, Hf211 2.08"}, "bader_charges_e": {"N199": -1.57, "H203": 0.39, "Hf211": 2.44, "N214": -1.27, "sum over the atoms from the gas": -0.03}, "gap_eV": {"r²SCAN+rVV10": 3.34, "HSE06-D3(BJ)": 3.99}, "dipole_e_Å": 0.49}, {"state": "the saddle", "is": "a saddle", "energy_eV": -0.77, "lengths_Å": {"H203–N214": 1.33, "Hf211–N199": 2.39, "N199–H203": 1.29, "Hf211–N214": 2.23}, "angles_deg": {"N199–H203–N214": 150, "Hf211–N214–H203": 74, "H203–N199–Hf211": 69, "N214–Hf211–N199": 66}, "imaginary_wavenumber_per_cm": 1145, "bonded_neighbours_Å": {"N199": "H201 1.02, H203 1.29, Si127 1.73, Hf211 2.39", "H203": "N199 1.29, N214 1.33, Hf211 2.27", "Hf211": "N226 2.04, N250 2.05, N238 2.07, N214 2.23, N199 2.39, H203 2.27, C251 2.84", "N214": "H203 1.33, C215 1.46, C213 1.46, Hf211 2.23"}, "bader_charges_e": {"N199": -1.74, "H203": 0.47, "Hf211": 2.44, "N214": -1.24}, "gap_eV": {"r²SCAN+rVV10": 3.61, "HSE06-D3(BJ)": 4.2}, "dipole_e_Å": 0.83}, {"state": "the path's end", "is": "a minimum", "energy_eV": -1.27, "lengths_Å": {"H203–N214": 1.02, "Hf211–N199": 2.19, "N199–H203": 2.33, "Hf211–N214": 2.37}, "bonded_neighbours_Å": {"N199": "H201 1.02, Si127 1.70, Hf211 2.19", "H203": "N214 1.02", "Hf211": "N226 2.03, N250 2.05, N238 2.12, N199 2.19, N214 2.37, C251 2.84", "N214": "H203 1.02, C215 1.47, C213 1.48, Hf211 2.37"}, "bader_charges_e": {"N199": -1.81, "H203": 0.39, "Hf211": 2.46, "N214": -1.11}, "gap_eV": {"r²SCAN+rVV10": 3.45, "HSE06-D3(BJ)": 4.02}, "dipole_e_Å": 0.98}, {"state": "the surface after the step", "is": "a minimum", "lengths_Å": {"Hf211–N199": 2.04}, "bonded_neighbours_Å": {"N199": "H201 1.02, Si127 1.72, Hf211 2.04", "Hf211": "N238 2.04, N250 2.04, N226 2.04, N199 2.04, C251 2.79"}, "bader_charges_e": {"N199": -1.75, "Hf211": 2.41}, "gap_eV": {"r²SCAN+rVV10": 3.71, "HSE06-D3(BJ)": 4.31}, "band_edges_from_the_vacuum_eV": {"r²SCAN+rVV10": {"highest_filled": -4.49, "lowest_empty": -0.77}, "HSE06-D3(BJ)": {"highest_filled": -5.09, "lowest_empty": -0.78}}, "dipole_e_Å": 1.01}, {"state": "the leaving gas", "is": "a molecule of C₃H₉N", "lengths_Å": {"H203–N214": 1.01}, "bonded_neighbours_Å": {"H203": "N214 1.01", "N214": "H203 1.01, C215 1.45, C213 1.45"}, "bader_charges_e": {"H203": 0.33, "N214": -1.03}, "homo_lumo_gap_eV": {"r²SCAN+rVV10": 5.15, "HSE06-D3(BJ)": 5.6}}, {"state": "the settled product", "bonded_neighbours_Å": {"N199": "H201 1.02, Si127 1.72, Hf211 2.05", "Hf211": "N238 2.03, N226 2.03, N199 2.05, N250 2.06"}, "bader_charges_e": {"N199": -1.78, "Hf211": 2.42}, "gap_eV": {"r²SCAN+rVV10": 3.77, "HSE06-D3(BJ)": 4.39}, "dipole_e_Å": 1.01}], "vibrations_at_its_top": {"method": "r²SCAN+rVV10, harmonic, with imaginary wavenumbers written as negative", "moving_atoms": "C12H34HfN5", "zero_point_energy_less_the_reactants_eV": -0.01, "wavenumbers_per_cm": [3473, 3102, 3102, 3099, 3093, 3090, 3089, 3089, 3080, 3076, 3059, 3055, 3050, 3033, 3030, 3022, 3021, 3018, 3016, 3009, 3002, 3000, 2997, 2970, 2965, 2958, 2956, 2952, 2930, 2921, 2910, 2902, 2897, 1663, 1569, 1515, 1512, 1507, 1503, 1503, 1502, 1498, 1494, 1488, 1486, 1484, 1482, 1481, 1475, 1473, 1471, 1470, 1468, 1462, 1443, 1443, 1432, 1431, 1431, 1396, 1393, 1386, 1382, 1375, 1373, 1372, 1371, 1338, 1335, 1328, 1298, 1246, 1227, 1223, 1221, 1168, 1164, 1160, 1158, 1141, 1134, 1130, 1121, 1109, 1101, 1091, 1087, 1081, 1074, 1061, 1058, 1029, 1017, 1001, 989, 986, 894, 884, 881, 880, 814, 797, 789, 788, 747, 582, 573, 567, 557, 510, 467, 436, 429, 414, 389, 374, 338, 324, 315, 310, 304, 288, 283, 277, 258, 249, 236, 227, 218, 217, 207, 196, 193, 186, 176, 162, 155, 148, 131, 127, 125, 121, 106, 95, 90, 86, 81, 73, 64, 61, 51, 43, 33, 28, 21, -1136]}, "positions_Å": {"the saddle": "Si127 14.76 10.88 12.56; N199 14.19 10.17 14.03; H201 13.87 9.23 13.83; H203 15.14 9.99 14.89; Hf211 13.45 10.59 16.27; C212 16.87 11.94 17.35; C213 16.71 11.12 16.07; N214 15.62 10.14 16.12; C215 15.99 8.95 16.88; H216 15.98 12.53 17.56; H217 17.05 11.29 18.21; H218 17.72 12.62 17.26; H219 17.65 10.60 15.85; H220 16.53 11.78 15.22; H221 15.19 8.21 16.84; H222 16.90 8.49 16.46; H223 16.17 9.17 17.94; C224 10.61 7.58 17.42; C225 10.91 8.80 16.55; N226 12.30 8.92 16.10; C227 12.75 7.71 15.43; H228 11.31 7.51 18.25; H229 10.67 6.65 16.85; H230 9.60 7.65 17.82; H231 10.23 8.79 15.69; H232 10.67 9.70 17.12; H233 12.72 6.83 16.09; H234 13.80 7.79 15.11; H235 12.16 7.46 14.54; C236 12.20 9.47 20.18; C237 13.39 9.54 19.22; N238 13.38 10.69 18.34; C239 13.53 11.93 19.08; H240 11.26 9.52 19.62; H241 12.21 10.29 20.89; H242 12.21 8.54 20.74; H243 14.32 9.52 19.82; H244 13.40 8.63 18.61; H245 13.63 12.77 18.40; H246 14.41 11.91 19.73; H247 12.66 12.14 19.72; C248 10.34 12.38 16.68; C249 11.55 13.24 16.39; N250 12.70 12.48 15.98; C251 13.83 13.35 15.71; H252 9.47 13.01 16.92; H253 10.53 11.74 17.54; H254 10.09 11.75 15.83; H255 11.80 13.84 17.28; H256 11.29 13.97 15.60; H257 14.09 13.98 16.59; H258 13.67 14.02 14.86; H259 14.73 12.78 15.45", "the surface after the step": "Si127 14.77 10.88 12.56; N199 14.24 10.16 14.03; H201 14.72 9.26 14.09; Hf211 13.42 10.51 15.87; C224 10.99 7.98 17.99; C225 10.91 8.92 16.79; N226 12.10 8.95 15.96; C227 12.40 7.65 15.38; H228 11.84 8.24 18.62; H229 11.10 6.94 17.68; H230 10.08 8.05 18.59; H231 10.04 8.65 16.17; H232 10.71 9.93 17.15; H233 12.81 6.93 16.11; H234 13.12 7.73 14.57; H235 11.51 7.19 14.94; C236 15.32 7.88 18.29; C237 15.49 8.77 17.06; N238 14.91 10.10 17.19; C239 15.63 10.95 18.10; H240 14.26 7.77 18.53; H241 15.82 8.31 19.16; H242 15.75 6.89 18.11; H243 16.56 8.84 16.80; H244 15.01 8.25 16.21; H245 15.22 11.96 18.09; H246 16.70 11.03 17.83; H247 15.58 10.60 19.14; C248 10.37 12.53 16.62; C249 11.66 13.29 16.39; N250 12.78 12.44 16.06; C251 13.99 13.24 15.85; H252 9.54 13.23 16.75; H253 10.43 11.92 17.52; H254 10.14 11.89 15.77; H255 11.90 13.88 17.29; H256 11.51 14.02 15.58; H257 14.27 13.80 16.75; H258 13.88 13.94 15.02; H259 14.85 12.60 15.58"}}, {"sort": "a reaction in which the face's N–Si bond parts", "equation": "Hf(NEtMe)₄ → HfC₁₂H₃₂N₄*, with new covalent bonds, with further changes of bonds", "reacting_bonds": {"where_the_path's_search_began": "as in a pose that reacted while it was relaxed", "bonds_to_form": ["N250–Si123"], "bonds_to_break": ["N95–Si123"]}, "outcome": "One saddle was found on the path. The product has a lower form, which a learned potential found and DFT relaxed, and the way to it wasn't calculated. The reaction energy is that form's.", "doubts": ["Some of these results are doubtful; see the notes after them."], "values": [{"quantity": "barrier, from the bound molecule to the highest saddle", "eV": {"r²SCAN+rVV10": 1.42, "HSE06-D3(BJ)": 1.46, "optB88-vdW": 1.39, "rev-vdW-DF2": 1.37, "ωB97M-V": 1.41}, "agreement": "The slab's 5 methods with dispersion span 0.09 eV, or 6% of r²SCAN+rVV10's value."}, {"quantity": "energy of the highest saddle, from the reactants apart", "eV": {"r²SCAN+rVV10": 0.17, "HSE06-D3(BJ)": 0.1, "optB88-vdW": 0.03, "rev-vdW-DF2": 0.38, "ωB97M-V": 0.03}, "agreement": "The slab's 5 methods with dispersion agree on the sign, and span 0.35 eV, or 206% of r²SCAN+rVV10's value."}, {"quantity": "reaction energy with all the products on the surface, from the reactants apart", "eV": {"r²SCAN+rVV10": -2.15, "HSE06-D3(BJ)": -2.19, "optB88-vdW": -2.22, "rev-vdW-DF2": -1.85, "ωB97M-V": -2.22}, "agreement": "The slab's 5 methods with dispersion agree on the sign, and span 0.37 eV, or 17% of r²SCAN+rVV10's value."}], "notes": ["Where two minima follow each other on the path, the saddle between them wasn't located. They can differ in conformation or in bonding."], "states": [{"state": "the saddle", "is": "a saddle", "energy_eV": 0.17, "lengths_Å": {"N250–Si123": 2.49, "N95–Si123": 2.32}, "angles_deg": {"N95–Si123–N250": 154}, "imaginary_wavenumber_per_cm": 225, "bonded_neighbours_Å": {"N95": "Si61 1.73, Si121 1.80, Si123 2.32", "Si123": "N135 1.69, N111 1.74, N187 1.76, N95 2.32", "N250": "C249 1.47, C251 1.47, Hf211 2.17"}, "bader_charges_e": {"N95": -2.24, "Si123": 3.07, "N250": -1.24, "sum over the atoms from the gas": 0.01}, "gap_eV": {"r²SCAN+rVV10": 3.51, "HSE06-D3(BJ)": 4.11}, "dipole_e_Å": 0.85, "other_bonds_since_the_reactants": "N187–Hf211 and Hf211–H259 formed"}, {"state": "the settled product", "bonded_neighbours_Å": {"N95": "Si61 1.73, Si92 1.80, Si121 1.81", "Si123": "N135 1.66, N111 1.75, N187 1.77, N250 1.85", "N250": "C249 1.48, C251 1.49, Si123 1.85, Hf211 2.32"}, "bader_charges_e": {"N95": -2.37, "Si123": 3.17, "N250": -1.48}, "gap_eV": {"r²SCAN+rVV10": 3.78, "HSE06-D3(BJ)": 4.4}, "dipole_e_Å": 0.95}], "notes_on_the_results": {"doubts": ["By intermediate 2, Si92–N110 parted too. The energies include that."]}}], "rates": {"about": "Rates are by transition-state theory, from each named method's energies on r²SCAN+rVV10's structures, with a value for each temperature. The spread is the range of the methods' logarithms. rev-vdW-DF2 and optB88-vdW are close kin, so their agreement shows little. Gases are ideal, with their translation, rigid rotation, symmetry number and spin. Calculated vibrations are r²SCAN+rVV10's harmonic ones, of the whole molecule and of the surface's light atoms that it engages. A small imaginary one counts as real, and any under 50 cm⁻¹ is raised to that. Estimated vibrations come from a rule of ours, which turns a gas's rigid motions into soft vibrations and is fitted to calculated ones, so their prefactors are only typical ones. On 919 calculated states, most of them outside that fit, it misses the free energy's thermal part by 12% on average (about 13-fold in a rate at 280 °C), and by far more with bulky ligands, so it's shifted to match a like calculated state where there is one. Every site is taken to cover 0.2 nm², to match the calculated one, to ignore its neighbours and to trap each molecule that strikes it while it's empty. Desorption follows from that by detailed balance. “At once” marks a constant over kT/h, about 10¹³ s⁻¹, where this theory fails and no spread is given. A reaction's rate is how fast an unreacted site is converted for good, if that were its only reaction. A product can fall back until its by-product leaves, or until a further step uses it up, which is assumed to take a second. Only the time that a site spends unreacted is counted, so a rate can exceed that step's. The rate includes the wait for a molecule, so it can't exceed the collisions, and methods that all reach that limit may still differ on the barrier. Tunnelling, other conformers and a weakly bound molecule's free gliding are left out, so the spread isn't the whole error. These are single steps on an ideal face, and not rates of growth.", "celsius": [150, 250, 350, 450], "gas_pressure_Pa": 10, "log10_collisions_with_a_site_per_second": [4.1, 4.1, 4.0, 4.0], "the_whole_molecule": {"vibrations": "calculated", "entropy_of_adsorption_J_per_mol_K_at_250_C_and_1_bar": -258, "desorption": {"log10_prefactor_per_second_at_250_C": 21.3, "arrhenius_activation_energy_eV_at_250_C": {"r²SCAN+rVV10": 1.14, "rev-vdW-DF2": 0.88, "optB88-vdW": 1.25, "HSE06-D3(BJ)": 1.25, "ωB97M-V": 1.27}, "log10_rate_constant_per_second": {"r²SCAN+rVV10": [7.7, 10.4, 12.1, "at once"], "rev-vdW-DF2": [10.9, 12.9, "at once", "at once"], "optB88-vdW": [6.4, 9.3, 11.2, 12.6], "HSE06-D3(BJ)": [6.4, 9.3, 11.2, 12.6], "ωB97M-V": [6.2, 9.1, 11.1, 12.4], "spread": [4.7, 3.8, null, null]}}, "log10_share_of_sites_taken_if_it_did_not_react": {"r²SCAN+rVV10": [-3.6, -6.3, -8.1, -9.4], "rev-vdW-DF2": [-6.8, -8.8, -10.2, -11.2], "optB88-vdW": [-2.3, -5.2, -7.2, -8.6], "HSE06-D3(BJ)": [-2.3, -5.2, -7.2, -8.6], "ωB97M-V": [-2.1, -5.1, -7.0, -8.5], "spread": [4.7, 3.7, 3.2, 2.7]}}, "reactions": [{"equation": "N–H* + Hf(NEtMe)₄ → N–Hf(NEtMe)₃* + HNEtMe", "vibrations": "calculated", "over_its_transition_state_from_the_bound_molecule": {"log10_prefactor_per_second_at_250_C": 12.5, "arrhenius_activation_energy_eV_at_250_C": {"r²SCAN+rVV10": 0.4, "rev-vdW-DF2": 0.32, "optB88-vdW": 0.33, "HSE06-D3(BJ)": 0.38, "ωB97M-V": 0.49}, "log10_rate_constant_per_second": {"r²SCAN+rVV10": [7.7, 8.6, 9.3, 9.7], "rev-vdW-DF2": [8.7, 9.4, 9.9, 10.3], "optB88-vdW": [8.6, 9.4, 9.9, 10.3], "HSE06-D3(BJ)": [8.0, 8.9, 9.5, 9.9], "ωB97M-V": [6.7, 7.8, 8.6, 9.1], "spread": [2.0, 1.6, 1.3, 1.2]}}, "log10_reverse_rate_constant_per_second": {"r²SCAN+rVV10": [8.5, 9.3, 9.9, 10.4], "rev-vdW-DF2": [9.0, 9.7, 10.3, 10.6], "optB88-vdW": [8.5, 9.3, 9.9, 10.4], "HSE06-D3(BJ)": [8.3, 9.2, 9.8, 10.3], "ωB97M-V": [6.6, 7.8, 8.7, 9.3], "spread": [2.4, 1.9, 1.6, 1.3]}, "desorption_of_its_by_product": {"log10_rate_constant_per_second": {"r²SCAN+rVV10": ["at once", "at once", "at once", "at once"], "rev-vdW-DF2": ["at once", "at once", "at once", "at once"], "optB88-vdW": [12.9, "at once", "at once", "at once"], "HSE06-D3(BJ)": ["at once", "at once", "at once", "at once"], "ωB97M-V": [12.5, "at once", "at once", "at once"]}}, "log10_chance_that_a_colliding_molecule_reacts_before_it_leaves": {"r²SCAN+rVV10": [-0.3, -1.7, -2.8, -3.6], "rev-vdW-DF2": [-2.2, -3.5, -4.3, -4.9], "optB88-vdW": [0.0, -0.3, -1.3, -2.3], "HSE06-D3(BJ)": [0.0, -0.6, -1.8, -2.7], "ωB97M-V": [-0.1, -1.3, -2.5, -3.3], "spread": [2.2, 3.2, 3.0, 2.6]}, "log10_rate_per_site_per_second_if_it_were_the_only_reaction": {"r²SCAN+rVV10": [3.8, 2.3, 1.2, 0.4], "rev-vdW-DF2": [1.9, 0.6, -0.3, -0.9], "optB88-vdW": [4.1, 3.8, 2.7, 1.7], "HSE06-D3(BJ)": [4.1, 3.5, 2.3, 1.3], "ωB97M-V": [4.0, 2.7, 1.5, 0.6], "spread": [2.2, 3.2, 3.0, 2.6]}}, {"equation": "Hf(NEtMe)₄ → HfC₁₂H₃₂N₄*, with new covalent bonds, with further changes of bonds", "vibrations": "calculated and estimated", "over_its_transition_state_from_the_bound_molecule": {"log10_prefactor_per_second_at_250_C": 12.5, "log10_rate_constant_per_second": {"r²SCAN+rVV10": [-4.1, -0.9, 1.3, 2.8], "rev-vdW-DF2": [-3.4, -0.4, 1.7, 3.2], "optB88-vdW": [-3.7, -0.6, 1.5, 3.0], "HSE06-D3(BJ)": [-4.6, -1.3, 0.9, 2.5], "ωB97M-V": [-3.9, -0.8, 1.4, 2.9], "spread": [1.2, 0.9, 0.8, 0.7]}}, "log10_rate_per_site_per_second_if_it_were_the_only_reaction": {"r²SCAN+rVV10": [-7.7, -7.2, -6.8, -6.5], "rev-vdW-DF2": [-10.2, -9.2, -8.5, -8.0], "optB88-vdW": [-6.0, -5.8, -5.7, -5.5], "HSE06-D3(BJ)": [-6.9, -6.5, -6.3, -6.1], "ωB97M-V": [-6.0, -5.8, -5.7, -5.5], "spread": [4.2, 3.4, 2.8, 2.5]}}]}, "run_times": ["placing of the adsorbate's starts, by geometry alone: 17 s on 4 vCPUs (AMD EPYC).", "relaxations with a learned potential, and not DFT, 2 runs (259 atoms): 2 to 109 s each on one shared H100.", "anneals by molecular dynamics, and relaxations with a learned potential, and not DFT, 3 runs (246 to 259 atoms): 53 to 71 s each on one shared H100.", "search for poses with the learned potential PET-MAD-S 1.6.0 and D3 (259 atoms): 4,451 s on 16 vCPUs (AMD EPYC).", "r²SCAN+rVV10 relaxation, with the learned potential PET-MAD choosing the steps, 14 runs (210 to 259 atoms): 51 to 445 s each on 16 vCPUs (AMD EPYC, Intel Xeon).", "r²SCAN+rVV10 single point, with a search for lower electronic states, 16 runs (210 to 259 atoms): 93 to 334 s each on 16 vCPUs (AMD EPYC, Intel Xeon).", "r²SCAN+rVV10 relaxation of a molecule in the DFT code, with the learned potential PET-MAD choosing the steps (49 atoms): 45 s on 16 vCPUs (AMD EPYC).", "r²SCAN+rVV10 single point of a molecule in the DFT code, with a search for lower electronic states (49 atoms): 56 s on 16 vCPUs (AMD EPYC).", "search for the step's paths with the learned potential PET-MAD and D3(BJ) (259 atoms): 13,440 s on 16 vCPUs (AMD EPYC).", "first guesses at the step's saddles with the learned potential PET-MAD and D3(BJ) (259 atoms): 1,185 s on 16 vCPUs (Intel Xeon).", "searches for saddles and their ends with a learned potential, and not DFT, 3 runs (259 atoms): 62 to 243 s each on one shared H100.", "turning groups about their bonds, with no energies: 5 s on 4 vCPUs (Intel Xeon).", "checks of the proposed structures with the learned potential PET-MAD and D3(BJ) (259 atoms): 1,005 s on 8 vCPUs (AMD EPYC).", "r²SCAN+rVV10 search for saddles and their ends in the DFT code, with the learned potential PET-MAD choosing the steps, 2 runs (259 atoms): 3,413 to 3,909 s each on 16 vCPUs (AMD EPYC, Intel Xeon).", "r²SCAN+rVV10 relaxation of a molecule in the DFT code, with the learned potential PET-MAD choosing the steps (13 atoms): 29 s on 8 vCPUs (AMD EPYC).", "r²SCAN+rVV10 single point of a molecule in the DFT code, with a search for lower electronic states (13 atoms): 39 s on 8 vCPUs (Intel Xeon).", "rev-vdW-DF2 single point, with a search for lower electronic states, 4 runs (210 to 259 atoms): 101 to 145 s each on 16 vCPUs (AMD EPYC).", "optB88-vdW single point, with a search for lower electronic states, 4 runs (210 to 259 atoms): 79 to 160 s each on 16 vCPUs (AMD EPYC).", "HSE06-D3(BJ) single point, with a search for lower electronic states, 3 runs (246 to 259 atoms): 19 to 25 s each on one H200.", "ωB97M-V single point, with a search for lower electronic states, 3 runs (210 to 259 atoms): 52 to 78 s each on one H200.", "rev-vdW-DF2 single point of a molecule in the DFT code, with a search for lower electronic states (49 atoms): 45 s on 16 vCPUs (AMD EPYC).", "optB88-vdW single point of a molecule in the DFT code, with a search for lower electronic states (49 atoms): 45 s on 16 vCPUs (AMD EPYC).", "HSE06-D3(BJ) single point of a molecule in the DFT code, with a search for lower electronic states (49 atoms): 106 s on 16 vCPUs (AMD EPYC).", "ωB97M-V single point of a molecule in the DFT code, with a search for lower electronic states (49 atoms): 262 s on 16 vCPUs (AMD EPYC).", "rev-vdW-DF2 single point of a molecule in the DFT code, with a search for lower electronic states (13 atoms): 23 s on 8 vCPUs (AMD EPYC).", "optB88-vdW single point of a molecule in the DFT code, with a search for lower electronic states (13 atoms): 24 s on 8 vCPUs (AMD EPYC).", "HSE06-D3(BJ) single point of a molecule in the DFT code, with a search for lower electronic states (13 atoms): 28 s on 8 vCPUs (AMD EPYC).", "ωB97M-V single point of a molecule in the DFT code, with a search for lower electronic states (13 atoms): 64 s on 8 vCPUs (AMD EPYC).", "HSE06-D3(BJ) single point, with a search for lower electronic states (210 atoms): 444 s on 16 vCPUs (AMD EPYC).", "a run of the DFT code that needed more memory, 2 runs (210 to 246 atoms): 556 to 631 s each on 16 vCPUs (AMD EPYC).", "rev-vdW-DF2 single points on 4 structures in the DFT code, with a search for lower electronic states, 2 runs (259 atoms): 523 to 567 s each on 16 vCPUs (AMD EPYC).", "optB88-vdW single points on 4 structures in the DFT code, with a search for lower electronic states, 2 runs (259 atoms): 524 to 589 s each on 16 vCPUs (AMD EPYC).", "HSE06-D3(BJ) single points on 4 structures in the DFT code, with a search for lower electronic states (259 atoms): 2,554 s on 16 vCPUs (AMD EPYC).", "ωB97M-V single points on 4 structures in the DFT code, with a search for lower electronic states, 2 runs (259 atoms): 262 to 301 s each on one H200.", "ωB97M-V single point, with a search for lower electronic states (259 atoms): 85 s on one H100.", "HSE06-D3(BJ) single points on 4 structures in the DFT code, with a search for lower electronic states (259 atoms): 73 s on one H200.", "r²SCAN+rVV10 force constants by finite differences in the DFT code, 19 runs (49 to 259 atoms): 402 to 2,767 s each on 16 vCPUs (AMD EPYC).", "r²SCAN+rVV10 force constants by finite differences in the DFT code (13 atoms): 477 s on 8 vCPUs (AMD EPYC)."]}